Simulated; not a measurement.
{"formula": "Na3VB6O13", "space_group": "P2_12_12_1", "property": "relaxed structure and ground state", "method": {"name": "r²SCAN0", "program": "dft", "in_general": "The crystal is relaxed with density functional theory in a plane-wave PAW code, using r²SCAN0, a hybrid of r²SCAN with a quarter of exact exchange, with spin. DFT starts from a learned potential's guess (PET-MAD or PET-OMat) where that lies near the starting structure, and from the starting structure too where the guess goes far. A few collinear magnetic orders are tried wherever a moment survives, and the relaxation keeps the starting symmetry unless such an order lowers it. All this is at 0 K, for perfectly ordered crystals, without zero-point energy, spin–orbit coupling, a Hubbard U or long-range dispersion forces. Here r²SCAN relaxes each crystal first and searches its magnetic orders. r²SCAN0 then relaxes it again on a coarser k-mesh, and its energy is corrected to the usual mesh by the change that r²SCAN shows between the two. In HSE06, where we tested it, that leaves an error of about 2 meV per atom in an insulator, and up to 20 in a metal. Where both functionals give a crystal no moments and a gap of over 0.15 eV, and r²SCAN shows that the coarser mesh displaces its structure, that is corrected in the same way."}, "values": {"volume_Å3_per_atom": 10.42, "density_g_per_cm3": 2.72, "band_gap_eV": 6.44, "least_direct_gap_eV": 6.44, "magnetic_order": "none"}, "structure": {"cell": {"a": 7.625, "b": 10.129, "c": 12.417}, "sites": [["Na", "4a", 0.1304, 0.0045, 0.0211], ["Na", "4a", 0.2309, 0.2916, 0.2636], ["Na", "4a", 0.2402, 0.7267, 0.2615], ["V", "4a", 0.0494, 0.9876, 0.7466], ["B", "4a", 0.0316, 0.6297, 0.0775], ["B", "4a", 0.0322, 0.3709, 0.0763], ["B", "4a", 0.0947, 0.0014, 0.2746], ["B", "4a", 0.198, 0.2741, 0.5056], ["B", "4a", 0.2008, 0.7259, 0.5045], ["B", "4a", 0.2242, 0.5017, 0.9419], ["O", "4a", 0.0246, 0.8419, 0.7988], ["O", "4a", 0.0299, 0.1172, 0.3116], ["O", "4a", 0.0426, 0.094, 0.8441], ["O", "4a", 0.0357, 0.885, 0.3144], ["O", "4a", 0.1071, 0.8389, 0.4971], ["O", "4a", 0.1099, 0.5004, 0.0408], ["O", "4a", 0.1148, 0.1578, 0.4916], ["O", "4a", 0.121, 0.5185, 0.8441], ["O", "4a", 0.157, 0.3859, 0.4489], ["O", "4a", 0.1653, 0.7282, 0.0757], ["O", "4a", 0.1691, 0.2743, 0.0792], ["O", "4a", 0.1772, 0.6209, 0.4366], ["O", "4a", 0.2253, 0.0012, 0.1988]], "relaxed_in": "r²SCAN0", "starting_structure": "a measured one from the Crystallography Open Database", "before_relaxation": {"space_group": "P2_12_12_1", "cell": {"a": 7.736, "b": 10.188, "c": 12.57}, "sites": [["Na", "4a", 0.1306, 0.0018, 0.0246], ["Na", "4a", 0.2315, 0.2884, 0.2622], ["Na", "4a", 0.236, 0.721, 0.2615], ["V", "4a", 0.0479, 0.9927, 0.7483], ["B", "4a", 0.0315, 0.6298, 0.0751], ["B", "4a", 0.0324, 0.3701, 0.0746], ["B", "4a", 0.096, 0.0005, 0.2776], ["B", "4a", 0.1987, 0.2742, 0.5053], ["B", "4a", 0.1994, 0.726, 0.5051], ["B", "4a", 0.225, 0.5015, 0.9411], ["O", "4a", 0.0269, 0.8519, 0.8116], ["O", "4a", 0.0315, 0.117, 0.3147], ["O", "4a", 0.0365, 0.1083, 0.8386], ["O", "4a", 0.0358, 0.884, 0.3163], ["O", "4a", 0.108, 0.8393, 0.4981], ["O", "4a", 0.11, 0.4998, 0.0392], ["O", "4a", 0.1118, 0.1585, 0.4954], ["O", "4a", 0.124, 0.5103, 0.8428], ["O", "4a", 0.1614, 0.3841, 0.4459], ["O", "4a", 0.1652, 0.7283, 0.0754], ["O", "4a", 0.1669, 0.2728, 0.077], ["O", "4a", 0.1709, 0.6195, 0.4392], ["O", "4a", 0.2247, 0.0007, 0.2017]]}}, "measured": ["The calculation began from the structure of COD 4502270 (Fan et al., Crystal Growth & Design, 2009, doi:10.1021/cg900877h)."], "notes_on_the_results": {"notes": ["Relaxed Na₃VB₆O₁₃: space group P2_12_12_1, 92 atoms in the primitive cell, 10.42 Å³ per atom, 2.72 g/cm³", "Neighbours: Na1 has 8 O at 2.32 to 2.89 Å [1 more O at 3.31 Å]. Na2 has 8 O (6 at 2.34 to 2.55 and 2 at 2.96 to 3.05 Å) [1 more O at 3.26 Å]. Na3 has 8 O at 2.33 to 2.89 Å [1 more O at 3.30 Å]. V has 4 O (2 at 1.62, 1 at 1.75 and 1 at 1.82 Å) [VO₄ tetrahedron, uneven bonds, angles 103 to 119°]. B1, B2 and B6 have 4 O at 1.43 to 1.51 Å. B3, B4 and B5 have 3 O at 1.35 to 1.37 Å. O1 has 1 V at 1.62 Å and 2 Na at 2.34 and 2.40 Å. O2, O4, O9 and O12 have 2 B at 1.35 to 1.46 Å (121 to 125° apart) and 2 Na at 2.33 to 2.68 Å. O3 has 1 V at 1.62 Å and 3 Na (1 at 2.47, 1 at 2.66 and 1 at 2.96 Å). O5 and O7 have 2 B at 1.35 to 1.44 Å (128 to 129° apart) and 1 Na at 2.57 Å. O6 has 3 B at 1.51 Å. O8 and O13 have 1 B at 1.37 to 1.46 Å, 1 V at 1.75 to 1.82 Å (B–O–V 117 to 157°) and 2 Na (1 at 2.32 to 2.44 and 1 at 2.89 Å). O10 and O11 have 2 B at 1.36 to 1.43 Å (121 to 123° apart) and 2 Na (1 at 2.34 to 2.38 and 1 at 2.84 to 2.89 Å). The shortest Na–B distance is 2.89 Å, Na–V 3.21 Å and Na–Na 3.67 Å.", "DFT ends in this structure both from the starting structure and from a learned potential's guess. Those two relaxations were in r²SCAN, from whose result r²SCAN0 went on.", "Formation energy: −2.595 eV per atom, from bcc Na (space group Im-3m), bcc V (space group Im-3m), α-rhombohedral B (space group R-3m) and O₂ molecules.", "Magnetism: no moments.", "r²SCAN had relaxed the crystal to 10.56 Å³ per atom.", "Band gap (r²SCAN0): 6.44 eV, direct, at Γ. On this structure r²SCAN's gap is 4.05 eV, and direct."]}, "run_times": {"this_calculation": ["The learned potential PET-OMat, first guess at the structure, which DFT may not use (92 atoms): 46 s on 4 vCPUs (AMD EPYC).", "r²SCAN single point, 4 runs (92 atoms): from 39 s (12 k-points, spin-polarised) to 58 s (54 k-points) on 16 vCPUs, summing to 3.3 min.", "r²SCAN single point (92 atoms, 4 k-points): 29 s on 4 vCPUs (AMD EPYC).", "r²SCAN relaxation, 2 runs (92 atoms): 25 s (8 k-points, 6 steps) and 47 s (12 k-points, 8 steps) on 16 vCPUs (AMD EPYC).", "r²SCAN0 relaxation (92 atoms, 4 k-points, 8 steps): 2.4 min on 32 vCPUs (AMD EPYC).", "r²SCAN single point with band energies, 2 runs (92 atoms, 12 k-points): 26 s (bands at 4 k-points) and 88 s (bands at 45 k-points) on 16 vCPUs (Intel Xeon).", "r²SCAN0 single point (92 atoms, 8 k-points): 88 s on 32 vCPUs (Intel Xeon).", "Together these used 3.8 vCPU-hours."]}}